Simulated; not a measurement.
{"formula": "Ba4SrTe5", "space_group": "I4/mmm", "property": "infrared spectrum", "method": {"name": "r²SCAN+rVV10, from the harmonic vibrations at Γ and the Born charges, with the response to a field in r²SCAN", "program": "dft", "known_error": "In our tests of r²SCAN on 200 measured infrared and Raman lines of 41 crystals, half of the frequencies were within 1.6% and nine in ten within 7%, soft ones worst, but no intensity was compared with a measurement."}, "notes": ["By symmetry, the optical modes are 4A1g + 4Eg, seen in Raman spectra alone; and 5A2u + 5Eu, seen in infrared spectra alone.", "Only a few kinds of bond are examined in naming a mode's motion, so it may also stretch others.", "The lines are at their harmonic, transverse frequencies. Stability away from Γ wasn't calculated. Intensities are areas, averaged over directions and for a mole of the formula as it's written. A relative one has the largest as 100, and is null where symmetry forbids the line. Brackets give the direction of the field that is absorbed. Only the main shares of the kinetic energy are given.", "The values leave out spin–orbit coupling.", "The remaining notes are on the crystal's structure and ground state.", "The gap in r²SCAN+rVV10 is typically 20 to 30% too narrow, by our tests.", "With spin–orbit coupling a gap in r²SCAN+rVV10 is usually too narrow, so it needn't be nearer the real one than the gap without."], "values": {"infrared_active_lines": 10, "strongest_line_cm-1": 104, "its_intensity_km_per_mol": 631, "total_intensity_km_per_mol": 1449, "highest_polar_longitudinal_frequency_cm-1": 151, "lines": [{"frequency_cm-1": 26, "symmetry": "Eg", "relative_intensity": null, "raman_active": true, "kinetic_energy": "Ba 53%, Te 47%"}, {"frequency_cm-1": 27, "symmetry": "Eu (⊥ c)", "relative_intensity": 0, "raman_active": false, "kinetic_energy": "Te 53%, Ba 36%"}, {"frequency_cm-1": 40, "symmetry": "Eg", "relative_intensity": null, "raman_active": true, "kinetic_energy": "Te 50%, Ba 50%"}, {"frequency_cm-1": 43, "symmetry": "Eu (⊥ c)", "relative_intensity": 0, "raman_active": false, "kinetic_energy": "Te 57%, Ba 24%, Sr 18%"}, {"frequency_cm-1": 68, "symmetry": "A1g", "relative_intensity": null, "raman_active": true, "kinetic_energy": "Te 52%, Ba 48%"}, {"frequency_cm-1": 69, "symmetry": "A2u (∥ c)", "relative_intensity": 0, "raman_active": false, "kinetic_energy": "Te 49%, Ba 41%"}, {"frequency_cm-1": 78, "symmetry": "A1g", "relative_intensity": null, "raman_active": true, "kinetic_energy": "Te 55%, Ba 45%"}, {"frequency_cm-1": 80, "symmetry": "A2u (∥ c)", "relative_intensity": 3, "raman_active": false, "kinetic_energy": "Te 61%, Ba 30%"}, {"frequency_cm-1": 88, "symmetry": "Eu (⊥ c)", "relative_intensity": 42, "raman_active": false, "kinetic_energy": "Sr 64%, Te 36%", "motion": "stretches Sr–Te"}, {"frequency_cm-1": 100, "symmetry": "A2u (∥ c)", "relative_intensity": 64, "raman_active": false, "kinetic_energy": "Te 50%, Ba 39%", "motion": "stretches Ba–Te"}, {"frequency_cm-1": 101, "symmetry": "A1g", "relative_intensity": null, "raman_active": true, "kinetic_energy": "Ba 53%, Te 47%", "motion": "stretches Ba–Te"}, {"frequency_cm-1": 104, "symmetry": "Eu (⊥ c)", "relative_intensity": 100, "raman_active": false, "kinetic_energy": "Te 52%, Ba 48%", "motion": "stretches Ba–Te"}, {"frequency_cm-1": 106, "symmetry": "Eg", "relative_intensity": null, "raman_active": true, "kinetic_energy": "Te 52%, Ba 48%", "motion": "stretches Ba–Te"}, {"frequency_cm-1": 107, "symmetry": "Eu (⊥ c)", "relative_intensity": 11, "raman_active": false, "kinetic_energy": "Te 52%, Ba 48%", "motion": "stretches Ba–Te"}, {"frequency_cm-1": 107, "symmetry": "Eg", "relative_intensity": null, "raman_active": true, "kinetic_energy": "Te 51%, Ba 49%", "motion": "stretches Ba–Te"}, {"frequency_cm-1": 113, "symmetry": "A2u (∥ c)", "relative_intensity": 1, "raman_active": false, "kinetic_energy": "Te 44%, Ba 29%, Sr 27%", "motion": "stretches Ba–Te"}, {"frequency_cm-1": 121, "symmetry": "A1g", "relative_intensity": null, "raman_active": true, "kinetic_energy": "Ba 53%, Te 47%", "motion": "stretches Ba–Te"}, {"frequency_cm-1": 134, "symmetry": "A2u (∥ c)", "relative_intensity": 8, "raman_active": false, "kinetic_energy": "Te 47%, Sr 35%, Ba 17%"}]}, "structure": {"cell": {"a": 4.92, "c": 34.728}, "sites": [["Ba", "4e", 0, 0, 0.199], ["Ba", "4e", 0, 0, 0.4013], ["Sr", "2a", 0, 0, 0], ["Te", "2b", 0, 0, 0.5], ["Te", "4e", 0, 0, 0.0973], ["Te", "4e", 0, 0, 0.3001]], "relaxed_in": "r²SCAN+rVV10", "starting_structure": "a calculated one from the Alexandria database"}, "ground_state": {"method": "r²SCAN+rVV10", "program": "dft", "energy_above_hull_meV_per_atom": 11, "magnetic_order": "none"}, "notes_on_the_results": {"notes": ["The Born charges, as means over directions and each element's atoms, are 2.52 for Ba, 2.40 for Sr and −2.50 for Te.", "The remaining notes are on the crystal's structure and ground state.", "Another structure of this formula, one built by analogy with a form of Ba₄CaTe₅, in space group R-3m, lies 6 meV per atom below the crystal."]}, "run_times": {"this_property": ["r²SCAN+rVV10 finite-difference Γ-point phonons with their ground state (10 atoms, 49 k-points): 47 s on 16 vCPUs (Intel Xeon).", "r²SCAN DFPT permittivity and Born charges with their ground state (10 atoms, 49 k-points, further k-points of its own for the field's response): 45 s on 16 vCPUs (Intel Xeon).", "Together these used 25 vCPU-minutes."]}}